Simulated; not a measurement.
{"formula": "KTlAg2I4", "space_group": "I222", "property": "spin–orbit splittings at the band edges", "method": {"name": "r²SCAN with spin–orbit coupling", "program": "dft", "known_error": "In our tests on 11 semiconductors with no atom heavier than tellurium, r²SCAN's split-off energies were typically 5% under the measured ones (in Carrier and Wei, arXiv:cond-mat/0403409), while its gaps are usually too narrow, and its spin splittings have had only one test against measurement (Sakano et al., arXiv:1205.3005)."}, "notes": ["The bands, and so the gap, were made self-consistent with spin–orbit coupling, with no atom moved.", "Coordinates of k are in the reciprocal axes of the conventional cell.", "The remaining notes are on the crystal's structure and ground state.", "r²SCAN+rVV10 puts Cu's and Ag's filled d levels too high, so such a compound's gap is typically 1 to 2 eV too narrow, and can close."], "values": {"r²SCAN_gap_without_the_coupling_eV": 2.2, "r²SCAN_gap_with_the_coupling_eV": 2.12, "valence_top_at": "near k = (0, 0, 0.96)", "conduction_bottom_at": "near k = (0.17, 0, 0)", "valence_spin_splitting_meV": 10, "valence_spin_splitting_coefficient_α_eV_Å": 0.3, "conduction_spin_splitting_meV": 15, "conduction_spin_splitting_coefficient_α_eV_Å": 0.09}, "structure": {"cell": {"a": 8.377, "b": 8.407, "c": 8.407}, "sites": [["K", "2a", 0, 0, 0], ["Tl", "2c", 0, 0, 0.5], ["Ag", "4j", 0, 0.5, 0.1736], ["I", "8k", 0.222, 0.2779, 0.2182]], "relaxed_in": "r²SCAN+rVV10", "starting_structure": "a calculated one from the Alexandria database"}, "ground_state": {"method": "r²SCAN+rVV10", "program": "dft", "energy_above_hull_meV_per_atom": 68, "magnetic_order": "none"}, "notes_on_the_results": {"notes": ["Without the coupling, neither edge is a threefold level that lies clear of the other bands, so no split-off energy is given.", "Spins at the valence edge: the band's two branches lie 9.9 meV apart. The edge lies 0.031 Å⁻¹ from the zone-boundary point k = (0, 0, 1), where time reversal makes them meet, and 3.1 meV higher than the band there. Near that point they part by 2αk, with a linear coefficient α of 0.30 eV Å along [0 1 0], 0.16 along [0 0 1], and 0.09 at right angles to both. The edge's offset is partly in a direction with less splitting, and parts the levels only as 0.016 Å⁻¹ would at the largest α. The spins point towards the point or away from it, in a radial pattern, one way where k lies along [0 1 0] and the other way where it lies across that. Their component along any one axis makes up at most 75% of their squared length, with each direction of k weighted by its splitting squared. Rashba's pattern makes up 0% of the spins' squared length, with the same weights.", "Spins at the conduction edge: the band's two branches lie 15 meV apart. The edge lies 0.125 Å⁻¹ from Γ, where time reversal makes them meet, and 4.7 meV lower than the band there. Near Γ they part by 2αk, with a linear coefficient α of 0.09 eV Å along [0 0 1] and 0.06 across it. The spins point towards the point or away from it, in a radial pattern, one way where k lies along [0 0 1] and the other way where it lies across that. Their component along any one axis makes up at most 56% of their squared length, with each direction of k weighted by its splitting squared. Rashba's pattern makes up 0% of the spins' squared length, with the same weights."]}, "run_times": {"this_property": ["r²SCAN single point, 2 runs (8 atoms): 13 s (32 k-points) and 20 s (5×5×5 k-mesh) on 4 vCPUs (Intel Xeon).", "r²SCAN single point with band energies, 3 runs (8 atoms, 32 k-points): from 16 s (bands at 15 k-points) to 37 s (bands at 55 k-points) on 4 vCPUs (Intel Xeon), summing to 76 s.", "r²SCAN+SOC single point with band energies (8 atoms, 32 k-points, with a search for the band edges over many further k-points): 21 s on 16 vCPUs (AMD EPYC).", "Together these used 13 vCPU-minutes."]}}